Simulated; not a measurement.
{"series": "A molecule parts over two of the surface's atoms (the etchant: HX; the proton's relay: none; the surface: bare anatase TiO₂(001); the earlier steps: 1 × HX on one Ti; the atoms to which its halves are drawn: Ti and O)", "what_changes": "the halogen X", "about": "These values are gathered from the members' own records, and the series may have further members that aren't given here. A pair of members is compared in the methods that have both. The methods disagree on it if two put it in opposite orders, each by more than any stated margin, and it's otherwise too close to tell if one is within that margin. Signs are counted likewise. A percentage is null where the mean size is within the margin. Agreement between methods doesn't show that they're right.", "quantities": [{"quantity": "the adsorption energy, in eV", "methods_and_checks": ["Plane-wave PAW DFT on slabs in the DFT code, with no zero-point terms. A learned potential proposed the structures, r²SCAN+rVV10 converged them, and any other method is a single point on those. This sort of step hasn't been checked against measurements. Where 17 saddles from the same search were set against experiments, mostly for small molecules on silicon and metals, r²SCAN+rVV10's energy from the gas was off by 0.38 eV on average (70% of their mean size), and too low in 16. RPBE has no dispersion term, so can put a state that dispersion binds, as it does a large adsorbed molecule, far too high. The methods' agreement is therefore also counted without it."], "members": [{"member": "F", "note": "Its own record lists a doubt.", "HSE06-D3(BJ)": -0.64, "rev-vdW-DF2": -0.6, "RPBE": -0.22, "ωB97M-V": -0.71}, {"member": "Cl", "note": "Its own record lists a doubt. Its path starts after some of the surface's atoms have changed their bonds, whose barrier wasn't calculated.", "r²SCAN+rVV10": -0.53, "HSE06-D3(BJ)": -0.54, "rev-vdW-DF2": -0.43, "RPBE": 0.01, "ωB97M-V": -0.47}]}]}